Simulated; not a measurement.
{"formula": "La2PdPt3Sn2", "space_group": "P3m1", "property": "orbital make-up of the electronic states", "method": {"name": "r²SCAN, with Löwdin's projections of the states", "program": "our DFT code", "known_error": "In our tests on 61 crystals, our DFT code and VASP agreed within 0.05 eV on a centre and 1 point on a share nine times in ten, but another choice of orbitals often changes a share by 10 to 60% of itself, and typically moves a centre by 0.1 eV, or by 0.3 for an early metal's d and 0.7 for a metal's p."}, "notes": ["Our DFT code projects the states on free atoms' orbitals, made orthogonal by Löwdin's method, and our own script averages over energy, so counts and shares are approximate.", "A shell's centre is the mean energy of the middle 80% of its filled states, over all its element's atoms, and its marks are the means around their 10% and 90% points. Its count includes its share of the bonds, so a formally empty shell has one too.", "Energies are from the Fermi level, and states are counted down to −12 eV, or −17 for La 5d, Sn 5s and Sn 5p. A shell may have gaps between its marks, so its centre is a mean and needn't be a level. Weight in a distant band can pull a mark far out, and the centre too.", "Densities of states are of both spins, and are converged to about 5%, except beside narrow peaks and in dips. Those at the Fermi level are averaged over about 0.1 eV, so beside a steep edge they take in its tail.", "The rest of the states lies in shells that aren't named, such as most elements' outer s, or in no orbital, as between the atoms. Most metals' empty p shells aren't projected on, so their neighbours' counts and shares take in part of that weight.", "The d shell of La is wide enough to take in part of the neighbours' states, so its weight in the filled states and at the Fermi level can be too high.", "The f shell of La is empty in the free atom, so its count is mixed in from other states, and its weight in the filled states and at the Fermi level depends much on the projection.", "These states are calculated without spin–orbit coupling, which would split Pt 5d and Sn 5p."], "values": {"filled_shells": {"La 5d": {"electrons_per_atom": 2.1, "centre_eV": -2.84, "lower_mark_eV": -6.5, "upper_mark_eV": -0.4}, "La 4f": {"electrons_per_atom": 0.2, "centre_eV": -2.28, "lower_mark_eV": -4.5, "upper_mark_eV": -0.3}, "Pd 4d": {"electrons_per_atom": 9.3, "centre_eV": -3.13, "lower_mark_eV": -4.6, "upper_mark_eV": -2.0}, "Pt 5d": {"electrons_per_atom": 9.0, "centre_eV": -3.32, "lower_mark_eV": -4.9, "upper_mark_eV": -2.0}, "Sn 5s": {"electrons_per_atom": 1.4, "centre_eV": -8.06, "lower_mark_eV": -9.3, "upper_mark_eV": -2.3}, "Sn 5p": {"electrons_per_atom": 2.8, "centre_eV": -3.34, "lower_mark_eV": -5.8, "upper_mark_eV": -0.4}}, "states_at_the_fermi_level_per_eV_per_atom": 0.53, "mean_states_per_eV_per_atom_in_ranges_from_the_fermi_level": {"−1.5 to 0 eV": 0.48, "−0.3 to 0 eV": 0.55, "0 to 0.3 eV": 0.57, "0 to 1.5 eV": 0.49}, "shares_at_the_fermi_level_percent": {"Sn 5p": 33, "La 5d": 26, "Pt 5d": 15, "Pd 4d": 5, "La 4f": 4, "Sn 5s": 2, "the rest": 16}, "states_at_the_fermi_level_per_eV_per_atom_of_its_element": {"La 5d": 0.55, "La 4f": 0.076, "Pd 4d": 0.22, "Pt 5d": 0.22, "Sn 5s": 0.035, "Sn 5p": 0.7}}, "structure": {"cell": {"a": 4.615, "c": 9.617}, "sites": [["La", "1a", 0, 0, 0], ["La", "1b", "1/3", "2/3", 0.4965], ["Pd", "1a", 0, 0, 0.6717], ["Pt", "1a", 0, 0, 0.3313], ["Pt", "1b", "1/3", "2/3", 0.1723], ["Pt", "1b", "1/3", "2/3", 0.8196], ["Sn", "1c", "2/3", "1/3", 0.2487], ["Sn", "1c", "2/3", "1/3", 0.7525]], "relaxed_in": "r²SCAN", "starting_structure": "a calculated one from the Open Quantum Materials Database"}, "ground_state": {"method": "r²SCAN", "program": "our DFT code", "energy_above_hull_meV_per_atom": 49, "magnetic_order": "none"}, "notes_on_the_results": {"notes": ["Within 1.5 eV of the Fermi level the density of states, per eV and atom and averaged over about 0.1 eV, is highest (0.68) at +0.75 eV. Within 1.5 eV of the Fermi level it is lowest (0.27) at the upper end of that range."]}, "run_times": {"this_property": ["Our DFT code, r²SCAN single point with density of states (8 atoms, 324 k-points, 2,023-point k-mesh for the density of states): 32 s on 16 vCPUs (AMD EPYC)."]}}